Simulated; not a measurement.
{"formula": "SrNb2O3(PO4)2", "space_group": "R-3m", "property": "spin–orbit splittings at the band edges", "method": {"name": "r²SCAN with spin–orbit coupling", "program": "dft", "known_error": "In our tests on 11 semiconductors with no atom heavier than tellurium, r²SCAN's split-off energies were typically 5% under the measured ones (in Carrier and Wei, arXiv:cond-mat/0403409), while its gaps are usually too narrow, and its spin splittings have had only one test against measurement (Sakano et al., arXiv:1205.3005)."}, "notes": ["The bands, and so the gap, were made self-consistent with spin–orbit coupling, with no atom moved.", "The crystal has an inversion, which with time reversal keeps every level twofold, so no band's spins are split.", "The remaining notes are on the crystal's structure and ground state.", "The gap in r²SCAN is typically 20 to 30% too narrow, by our tests."], "caution": "Some of these results are doubtful; see the notes after them.", "values": {"r²SCAN_gap_without_the_coupling_eV": 2.38, "r²SCAN_gap_with_the_coupling_eV": 2.36, "valence_top_at": "Γ", "conduction_bottom_at": "Γ", "valence_spin_splitting_meV": 0, "valence_spin_splitting_coefficient_α_eV_Å": 0, "conduction_spin_splitting_meV": 0, "conduction_spin_splitting_coefficient_α_eV_Å": 0}, "structure": {"cell": {"a": 5.273, "c": 27.755}, "sites": [["Sr", "3a", 0, 0, 0], ["Nb", "6c", 0, 0, 0.127], ["P", "6c", 0, 0, 0.3934], ["O", "6c", 0, 0, 0.3394], ["O", "9d", 0.5, 0, 0.5], ["O", "18h", 0.1591, 0.8409, 0.5868]], "relaxed_in": "r²SCAN", "starting_structure": "a calculated one, made by putting other elements into a structure from the Materials Project or the Crystallography Open Database and relaxing it with the learned potential PET-OMat"}, "ground_state": {"method": "r²SCAN", "program": "dft", "energy_above_hull_meV_per_atom": 32, "magnetic_order": "none"}, "notes_on_the_results": {"notes": ["Without the coupling, the conduction edge at Γ has three levels within 223 meV. With it, the second pair of levels there lies 195 meV higher than the first, and the third 287 meV higher. The closest fit to one threefold level has a split-off energy of 120 meV, with the reverse of the coupling's sign in p orbitals. That doesn't count as a value, since unrelated levels can fit an energy so far under their spread by chance.", "Without the coupling, the valence edge isn't a threefold level that lies clear of the other bands, so it gets no split-off energy."]}, "run_times": {"this_property": ["r²SCAN+SOC single point with band energies (16 atoms, 49 k-points, with a search for the band edges over many further k-points): 11 s on 16 vCPUs (AMD EPYC)."]}}